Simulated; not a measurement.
{"material": "Hf0.5Zr0.5O2 with Eu on 12.5% of the cation sites and compensating vacancies on 3.12% of the O sites, stress-free", "wanted": "its permittivity, stiffness and piezoelectric constants", "series": ["Hf0.5Zr0.5O2 with 4 X on cation sites and 2 anion vacancies, in a cell of 32 formula units, stress-free: the element X changes", "Hf0.5Zr0.5O2 with 2n Eu on cation sites and n anion vacancies, in a cell of 32 formula units, stress-free: the number n changes", "Fluorite oxides with 4 Eu on cation sites and 2 anion vacancies, in a cell of 32 formula units, stress-free: the host changes"], "method": "Plane-wave PAW DFT in our DFT code, at 0 K, in a neutral periodic cell of 32 formula units, Hf14Zr14Eu4O62, with a smooth cutoff centred at 570 eV (510 in HSE06). Structures were searched with the learned potential PET-MAD, and relaxed on the forces of r²SCAN+rVV10. The cations are in one fixed quasi-random arrangement. Vacancies and guest anions are on the lowest sites that a search of each stress-free phase found. The search for the tetragonal phase leans against forms in which Hf and Zr lose their eighth bond, so such a form can lie lower. The cell's edges are relaxed and its angles held, but for the monoclinic one. The 4f shell of Eu is held in the core. Values in r²SCAN, PBEsol, LDA and HSE06 are each relaxed again in that functional, on its own lattice. Gaps are between the last filled and the first empty level on four k-points that include Γ, after a search for lower electronic states. Optical permittivities and Born charges are by perturbation theory, on k-points that our DFT code refines. The ions' harmonic response, the stiffness and the Berry phases are by finite differences on the k-point (¼, ¼, ¼), and in HSE06 on those four points.", "definitions": "Permittivities are relative and at fixed strain, stiffnesses are at fixed field, and piezoelectric constants are the proper ones. All are those of one domain, with no part from moving walls, hopping defects or a change of phase. Axes 1, 2 and 3 are x, y and z, which lie along or near each cell's a, b and c. In the polar phase a is the long axis, and c points along the polarisation as counted from the fluorite structure. The tetragonal phase has a cell like the fluorite's, and its fourfold axis is that of its largest shift, which is usually a. d33f is along c, with the plane across it clamped. A mean is a third of the trace. The effective polar frequency is that at which one vibration with all the Born charges' strength would give the ions' part of the permittivity. The shifts are means along axis 3, for a field or a strain along it, and linearity is tested only there. Coordinations are Hoppe's effective ones.", "known_errors": ["Mean errors of r²SCAN+rVV10 against measurements at room temperature, with marks that were set beforehand: monoclinic and polar fluorites' static permittivity, 17% on 4 values (mark 25%); bulk yttria-stabilised zirconia's static permittivity, 21% on 4 values (mark 20%) and 44% on 1 change with doping, which misses; doped tetragonal and cubic films' static permittivity, 41% on 6 values (mark 25%), which misses; yttria-stabilised zirconia's optical permittivity, 9% on 1 value (mark 10%).", "For HfO2 and its alloys alone, the sizes were off by these amounts: static permittivity −31 to +145% (8 values).", "For ZrO2 and its alloys alone, the sizes were off by these amounts: static permittivity −11 to +27% (6 values); optical permittivity +9% (1 value).", "Laboratories differ by up to about half on these permittivities. Stiffnesses, piezoelectric constants, strained films and uncompensated vacancies weren't checked against measurements.", "Against denser k-meshes, in one or two doped cells, the semilocal permittivities, stiffnesses and e33 moved by 0.2% at most, and the shears' e by under 2%, but the one k-point splits tetragonal HfO2's two equal principal values by up to 6%.", "In 16 polar cells VASP, along our DFT code's patterns of shifts, differed on average by 2.9% in the ions' part of ε33, 3.7% in e33 and 0.6% in C33.", "In 3 doped hafnias, the standard deviation between two or three quasi-random arrangements was 0 to 2% in the monoclinic phase's mean static permittivity, 1 to 5% in the polar one's, 18 to 39% in the tetragonal one's and 7 to 43% in e33.", "In 5 doped zirconias, the standard deviation between two or three quasi-random arrangements was 0 to 1% in the monoclinic phase's mean static permittivity, 1 to 10% in the polar one's, 2 to 7% in the tetragonal one's and 3 to 32% in e33."], "doubts": ["Some of these results are doubtful; see the notes after them."], "phases": {"polar orthorhombic (Pca2₁)": {"mean_static_permittivity": {"r²SCAN+rVV10": 24.3, "r²SCAN": 24.9, "PBEsol": 25.9, "LDA": 24.7, "HSE06": 24.3}, "static_permittivity_11_22_33": {"r²SCAN+rVV10": [20.8, 24.4, 27.7], "r²SCAN": [21.2, 25.3, 28.3], "PBEsol": [22.1, 26.3, 29.2], "LDA": [21.2, 25.1, 27.8], "HSE06": [20.5, 24.4, 28.0]}, "mean_optical_permittivity": {"r²SCAN+rVV10": 4.76, "r²SCAN": 4.74, "PBEsol": 5.17, "LDA": 5.18, "HSE06": 4.43}, "e33_C_per_m2": {"r²SCAN+rVV10": -0.88, "r²SCAN": -0.71, "PBEsol": -0.75, "LDA": -0.98, "HSE06": -0.63}, "e31_C_per_m2": {"r²SCAN+rVV10": -0.19, "r²SCAN": -0.45, "PBEsol": -0.03, "LDA": 0.15, "HSE06": -0.49}, "e32_C_per_m2": {"r²SCAN+rVV10": -1.19, "r²SCAN": -1.15, "PBEsol": -1.06, "LDA": -1.1, "HSE06": -1.07}, "e15_C_per_m2": {"r²SCAN+rVV10": 0.21, "r²SCAN": 0.13, "PBEsol": 0.23, "LDA": 0.27, "HSE06": 0.11}, "e24_C_per_m2": {"r²SCAN+rVV10": 0.73, "r²SCAN": 0.7, "PBEsol": 0.77, "LDA": 0.88, "HSE06": 0.63}, "d33_pm_per_V": {"r²SCAN+rVV10": -1.6, "r²SCAN": -0.9, "PBEsol": -1.5, "LDA": -2.3, "HSE06": -0.6}, "d31_pm_per_V": {"r²SCAN+rVV10": 1.9, "r²SCAN": 0.7, "PBEsol": 2.5, "LDA": 2.9, "HSE06": 0.3}, "d32_pm_per_V": {"r²SCAN+rVV10": -3.3, "r²SCAN": -3.0, "PBEsol": -3.3, "LDA": -3.3, "HSE06": -2.7}, "d15_pm_per_V": {"r²SCAN+rVV10": 3.8, "r²SCAN": 2.7, "PBEsol": 4.5, "LDA": 4.3, "HSE06": 2.3}, "d24_pm_per_V": {"r²SCAN+rVV10": 9.9, "r²SCAN": 9.5, "PBEsol": 11.2, "LDA": 13.1, "HSE06": 8.4}, "d33f_pm_per_V": {"r²SCAN+rVV10": -2.19, "r²SCAN": -1.73, "PBEsol": -1.89, "LDA": -2.49, "HSE06": -1.47}, "C11_C22_C33_GPa": {"r²SCAN+rVV10": [328, 372, 375], "r²SCAN": [312, 368, 372], "PBEsol": [313, 359, 362], "LDA": [349, 383, 384], "HSE06": [304, 376, 379]}, "C23_C13_C12_GPa": {"r²SCAN+rVV10": [132, 117, 145], "r²SCAN": [129, 107, 135], "PBEsol": [129, 113, 139], "LDA": [141, 133, 158], "HSE06": [129, 100, 130]}, "C44_C55_C66_GPa": {"r²SCAN+rVV10": [75, 61, 98], "r²SCAN": [74, 57, 96], "PBEsol": [69, 56, 93], "LDA": [70, 67, 97], "HSE06": [76, 56, 96]}, "Hill_bulk_and_shear_moduli_GPa": {"r²SCAN+rVV10": [205, 89], "r²SCAN": [197, 87], "PBEsol": [198, 84], "LDA": [219, 90], "HSE06": [194, 88]}, "gap_eV": {"r²SCAN+rVV10": 4.13, "r²SCAN": 4.17, "PBEsol": 3.72, "LDA": 3.7, "HSE06": 5.3}, "lattice_constants_A": {"r²SCAN+rVV10": [5.271, 5.09, 5.141], "r²SCAN": [5.29, 5.102, 5.154], "PBEsol": [5.261, 5.083, 5.132], "LDA": [5.21, 5.047, 5.091], "HSE06": [5.282, 5.096, 5.148]}, "what_explains_them_in_r²SCAN+rVV10": {"volume_per_cation_site_A3": 34.49, "density_g_per_cm3": 8.089, "by_element": {"Eu": {"coordination": 6.8, "bond_A": 2.331, "bader_charge_e": 2.21, "mean_born_charge_e": 4.04, "shift_against_O_pm_per_MV_per_cm": 1.2, "shift_against_O_pm_per_percent_of_strain": -1.4}, "Hf": {"coordination": 6.5, "bond_A": 2.123, "bader_charge_e": 2.72, "mean_born_charge_e": 5.17, "shift_against_O_pm_per_MV_per_cm": 1.02, "shift_against_O_pm_per_percent_of_strain": -0.72}, "Zr": {"coordination": 6.5, "bond_A": 2.143, "bader_charge_e": 2.68, "mean_born_charge_e": 5.28, "shift_against_O_pm_per_MV_per_cm": 1.0, "shift_against_O_pm_per_percent_of_strain": -0.64}, "O": {"coordination": 3.3, "bond_A": 2.146, "bader_charge_e": -1.36, "mean_born_charge_e": -2.62}}, "largest_shear_stress_that_the_held_shape_leaves_GPa": 0.8, "anions'_mean_polar_shift_A": 0.239, "vacancies'_and_guest_anions'_sites": [{"what": "anion vacancy", "bonded_sites": ["Eu", "Hf", "Zr"], "nearest_dopant_A": 2.0, "nearest_vacancy_A": 5.8}, {"what": "anion vacancy", "bonded_sites": ["Hf", "Hf", "Zr"], "nearest_dopant_A": 3.5, "nearest_vacancy_A": 5.8}], "effective_polar_frequency_per_cm": 285, "ions'_part_of_the_permittivity_33": {"linear": 22.9, "between fields of ±1 MV/cm": 23.0}, "with_the_ions_clamped": {"e33_C_per_m2": 0.51, "C33_GPa": 417}, "ions'_part_of_e33_C_per_m2": {"linear": -1.38, "between strains of ±0.5%": -1.39}}}, "tetragonal (P4₂/nmc)": {"mean_static_permittivity": {"r²SCAN+rVV10": 30.3, "r²SCAN": 33.4, "PBEsol": 32.6, "LDA": 28.6, "HSE06": 30.2}, "static_permittivity's_principal_values": {"r²SCAN+rVV10": [25.4, 30.5, 35.0], "r²SCAN": [26.4, 32.3, 41.6], "PBEsol": [27.3, 33.0, 37.5], "LDA": [25.5, 29.4, 30.9], "HSE06": [25.6, 30.3, 34.6]}, "mean_optical_permittivity": {"r²SCAN+rVV10": 4.84, "r²SCAN": 4.81, "PBEsol": 5.26, "LDA": 5.26, "HSE06": 4.5}, "Hill_bulk_and_shear_moduli_GPa": {"r²SCAN+rVV10": [214, 80]}, "gap_eV": {"r²SCAN+rVV10": 4.44, "r²SCAN": 4.45, "PBEsol": 3.93, "LDA": 3.93, "HSE06": 5.64}, "lattice_constants_A": {"r²SCAN+rVV10": [5.128, 5.142, 5.144], "r²SCAN": [5.141, 5.156, 5.159], "PBEsol": [5.119, 5.131, 5.134], "LDA": [5.077, 5.087, 5.089], "HSE06": [5.132, 5.148, 5.148]}, "share_of_Hf_and_Zr_with_eight_bonds_of_those_that_vacancies_allow": {"r²SCAN+rVV10": 0.62, "r²SCAN": 0.62, "PBEsol": 0.62, "LDA": 0.62, "HSE06": 0.62}, "note": "In r²SCAN+rVV10 it's nearer to the cubic phase than to the tetragonal one.", "what_explains_them_in_r²SCAN+rVV10": {"volume_per_cation_site_A3": 33.91, "density_g_per_cm3": 8.226, "by_element": {"Eu": {"coordination": 7.5, "bond_A": 2.358, "bader_charge_e": 2.22, "mean_born_charge_e": 4.08, "shift_against_O_pm_per_MV_per_cm": 0.67}, "Hf": {"coordination": 6.7, "bond_A": 2.132, "bader_charge_e": 2.73, "mean_born_charge_e": 5.24, "shift_against_O_pm_per_MV_per_cm": 0.92}, "Zr": {"coordination": 6.9, "bond_A": 2.167, "bader_charge_e": 2.7, "mean_born_charge_e": 5.35, "shift_against_O_pm_per_MV_per_cm": 0.82}, "O": {"coordination": 3.5, "bond_A": 2.168, "bader_charge_e": -1.37, "mean_born_charge_e": -2.66}}, "largest_shear_stress_that_the_held_shape_leaves_GPa": 0.8, "anions'_mean_tetragonal_shift_along_a_b_c_A": [0.09, 0.09, 0.11], "vacancies'_and_guest_anions'_sites": [{"what": "anion vacancy", "bonded_sites": ["Hf", "Hf", "Zr", "Zr"], "nearest_dopant_A": 4.3, "nearest_vacancy_A": 5.7}, {"what": "anion vacancy", "bonded_sites": ["Eu", "Hf", "Hf", "Zr"], "nearest_dopant_A": 2.2, "nearest_vacancy_A": 5.7}], "effective_polar_frequency_per_cm": 252, "ions'_part_of_the_permittivity_33": {"linear": 21.8, "between fields of ±1 MV/cm": 21.8}}}, "monoclinic (P2₁/c)": {"mean_static_permittivity": {"r²SCAN+rVV10": 18.5, "r²SCAN": 19.0, "PBEsol": 19.4, "LDA": 18.4, "HSE06": 18.3}, "static_permittivity's_principal_values": {"r²SCAN+rVV10": [15.8, 19.1, 20.6], "r²SCAN": [16.3, 19.5, 21.1], "PBEsol": [16.6, 19.9, 21.7], "LDA": [15.7, 18.9, 20.5], "HSE06": [15.9, 18.7, 20.3]}, "mean_optical_permittivity": {"r²SCAN+rVV10": 4.62, "r²SCAN": 4.59, "PBEsol": 5.0, "LDA": 5.01, "HSE06": 4.29}, "Hill_bulk_and_shear_moduli_GPa": {"r²SCAN+rVV10": [181, 87]}, "gap_eV": {"r²SCAN+rVV10": 4.1, "r²SCAN": 4.13, "PBEsol": 3.63, "LDA": 3.6, "HSE06": 5.26}, "lattice_constants_A": {"r²SCAN+rVV10": [5.317, 5.167, 5.235], "r²SCAN": [5.345, 5.188, 5.239], "PBEsol": [5.319, 5.168, 5.224], "LDA": [5.266, 5.125, 5.187], "HSE06": [5.346, 5.192, 5.225]}, "what_explains_them_in_r²SCAN+rVV10": {"angles_deg": [90.0, 90.0, 98.7], "volume_per_cation_site_A3": 35.54, "density_g_per_cm3": 7.848, "by_element": {"Eu": {"coordination": 6.7, "bond_A": 2.321, "bader_charge_e": 2.21, "mean_born_charge_e": 4.02, "shift_against_O_pm_per_MV_per_cm": 0.58}, "Hf": {"coordination": 6.5, "bond_A": 2.12, "bader_charge_e": 2.71, "mean_born_charge_e": 5.12, "shift_against_O_pm_per_MV_per_cm": 0.56}, "Zr": {"coordination": 6.5, "bond_A": 2.138, "bader_charge_e": 2.68, "mean_born_charge_e": 5.19, "shift_against_O_pm_per_MV_per_cm": 0.57}, "O": {"coordination": 3.3, "bond_A": 2.143, "bader_charge_e": -1.36, "mean_born_charge_e": -2.59}}, "largest_shear_stress_that_the_held_shape_leaves_GPa": 0.5, "vacancies'_and_guest_anions'_sites": [{"what": "anion vacancy", "bonded_sites": ["Eu", "Hf", "Zr"], "nearest_dopant_A": 2.1, "nearest_vacancy_A": 5.5}, {"what": "anion vacancy", "bonded_sites": ["Hf", "Hf", "Zr"], "nearest_dopant_A": 3.6, "nearest_vacancy_A": 5.5}], "effective_polar_frequency_per_cm": 333, "ions'_part_of_the_permittivity_33": {"linear": 14.4, "between fields of ±1 MV/cm": 14.4}}}}, "changes": {"from": "Hf0.5Zr0.5O2, stress-free", "the polar phase's mean static permittivity": {"r²SCAN+rVV10": 1.4, "r²SCAN": 1.3, "PBEsol": 1.7, "LDA": 2.0, "HSE06": 1.6, "methods_agree_on_the_sign": "yes"}, "the polar phase's e33, in C/m²": {"r²SCAN+rVV10": 0.64, "r²SCAN": 0.66, "PBEsol": 0.69, "LDA": 0.63, "HSE06": 0.72, "methods_agree_on_the_sign": "yes"}, "the polar phase's d33 with its plane clamped, in pm/V": {"r²SCAN+rVV10": 1.69, "r²SCAN": 1.75, "PBEsol": 1.93, "LDA": 1.67, "HSE06": 1.85, "methods_agree_on_the_sign": "yes"}, "the tetragonal phase's mean static permittivity": {"r²SCAN+rVV10": -29.9, "r²SCAN": -43.9, "PBEsol": -30.8, "LDA": -17.6, "HSE06": -32.7, "methods_agree_on_the_sign": "yes"}, "the monoclinic phase's mean static permittivity": {"r²SCAN+rVV10": 0.0, "r²SCAN": 0.2, "PBEsol": 0.0, "LDA": -0.1, "HSE06": 0.2, "methods_agree_on_the_sign": "too close to tell"}}, "r²SCAN+rVV10_structure_of_the_polar_phase": {"cell_A": [[10.543, 0.0, 0.0], [0.0, 10.181, 0.0], [0.0, 0.0, 10.282]], "fractional_positions": {"Eu": "0.9865 0.9974 0.0012; 0.7614 0.4844 0.7322; 0.5019 0.4915 0.4979; 0.5119 0.2528 0.2473", "Hf": "0.9838 0.9897 0.5069; 0.0186 0.7577 0.2496; 0.9917 0.4942 0.4936; 0.0173 0.2586 0.7512; 0.7357 0.7569 0.5017; 0.7611 0.2513 0.4844; 0.4960 0.7664 0.7452; 0.5110 0.7531 0.2421; 0.4820 0.4942 0.0059; 0.5080 0.2616 0.7669; 0.2604 0.9896 0.2488; 0.2326 0.7572 0.9985; 0.2295 0.7557 0.5026; 0.2317 0.2655 0.0059", "Zr": "0.0157 0.7554 0.7532; 0.9825 0.4930 0.9987; 0.0199 0.2610 0.2516; 0.7642 0.9901 0.7500; 0.7626 0.9908 0.2632; 0.7399 0.7697 0.0183; 0.7678 0.4915 0.2493; 0.7350 0.2607 0.9990; 0.4801 0.9922 0.9985; 0.4789 0.9776 0.4826; 0.2596 0.9965 0.7490; 0.2688 0.4922 0.7503; 0.2651 0.4921 0.2519; 0.2390 0.2599 0.5038", "O": "0.8556 0.8504 0.8758; 0.8814 0.8492 0.6270; 0.8656 0.8580 0.3826; 0.8755 0.8534 0.1397; 0.9249 0.5970 0.8242; 0.8259 0.5871 0.5437; 0.9369 0.5915 0.3118; 0.8138 0.5943 0.0648; 0.8718 0.3454 0.8744; 0.8975 0.3531 0.6150; 0.8786 0.3604 0.3696; 0.8851 0.3622 0.1237; 0.9273 0.0927 0.8094; 0.8186 0.0860 0.5791; 0.9196 0.1047 0.3436; 0.8084 0.1068 0.1020; 0.6117 0.8613 0.8741; 0.6237 0.9051 0.6200; 0.6116 0.8698 0.3743; 0.6306 0.9022 0.1290; 0.6094 0.6479 0.6320; 0.6747 0.6476 0.3347; 0.5727 0.6605 0.0715; 0.6085 0.3958 0.8738; 0.6335 0.3221 0.6177; 0.6442 0.3811 0.3701; 0.6362 0.3997 0.1165; 0.6748 0.1488 0.8230; 0.6570 0.1201 0.3767; 0.5652 0.1593 0.0510; 0.3577 0.8609 0.8721; 0.3774 0.8580 0.6196; 0.3620 0.8457 0.3745; 0.3832 0.8557 0.1224; 0.4410 0.5984 0.8324; 0.3274 0.6063 0.5863; 0.4314 0.5894 0.3078; 0.3182 0.5969 0.0715; 0.3657 0.3598 0.8793; 0.3855 0.3528 0.6357; 0.3611 0.3581 0.3790; 0.3737 0.3638 0.1207; 0.4306 0.0874 0.8195; 0.3434 0.1011 0.5736; 0.4243 0.0694 0.3183; 0.3170 0.0936 0.0743; 0.1187 0.8867 0.8676; 0.1333 0.8941 0.6214; 0.1114 0.8957 0.3749; 0.1393 0.8845 0.1284; 0.1815 0.6529 0.8259; 0.0706 0.6564 0.5761; 0.1797 0.6572 0.3299; 0.0646 0.6625 0.0707; 0.1166 0.3926 0.8758; 0.1393 0.3953 0.6251; 0.1201 0.3924 0.3754; 0.1316 0.4035 0.1259; 0.1797 0.1571 0.8315; 0.0785 0.1510 0.5805; 0.1810 0.1545 0.3275; 0.0755 0.1715 0.0842"}}, "notes_on_the_results": {"doubts": ["In every method the tetragonal cell has distorted with the cell's own period, and only 62% of the Hf and Zr that could have eight bonds keep them. That can halve its permittivity."]}, "run_times": ["one phase's search with PET-MAD, and its r²SCAN+rVV10 relaxations in our DFT code, 6 runs (94 atoms): 740 to 4,134 s each on 8 vCPUs (AMD EPYC, Intel Xeon).", "r²SCAN+rVV10 relaxations and responses to fields and strains, for 3 phases, in our DFT code (94 atoms): 5,042 s on 16 vCPUs (Intel Xeon 6975P-C).", "the phases relaxed again in r²SCAN, in our DFT code, with steps from PET-MAD (94 atoms): 325 s on 8 vCPUs (Intel Xeon).", "r²SCAN relaxations and responses to fields and strains, for 3 phases, in our DFT code (94 atoms): 2,233 s on 16 vCPUs (Intel Xeon).", "the phases relaxed again in PBEsol, in our DFT code, with steps from PET-MAD (94 atoms): 201 s on 8 vCPUs (Intel Xeon).", "PBEsol relaxations and responses to fields and strains, for 3 phases, in our DFT code (94 atoms): 1,680 s on 16 vCPUs (Intel Xeon).", "the phases relaxed again in LDA, in our DFT code, with steps from PET-MAD (94 atoms): 174 s on 8 vCPUs (Intel Xeon).", "LDA relaxations and responses to fields and strains, for 3 phases, in our DFT code (94 atoms): 1,448 s on 16 vCPUs (Intel Xeon 6975P-C).", "HSE06 relaxations and responses to fields and strains, for 3 phases, in our DFT code (94 atoms): 499 s on one H100."]}